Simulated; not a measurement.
{"formula": "MgGe2O5", "space_group": "C2/c", "property": "electronic permittivity and Born charges", "method": {"name": "HSE06 perturbation theory, with the ions held, on the structure from r²SCAN", "program": "dft", "known_error": "In our tests of HSE06 on 19 crystals without moments, the electronic permittivity was typically 2% from the measured one, and at worst 35% too low."}, "notes": ["The indices and the reflectance, at normal incidence, hold well below the gap and above the vibrations, and the polarisability is by Clausius and Mossotti's relation. A single permittivity is a mean over directions, and the single index and the reflectance follow from the mean electronic permittivity. The principal indices are listed lowest first, and the birefringence is their spread.", "Tensors have x along a and y in the plane of a and b, and a Born tensor is that of the atom at its site's listed position, with a row for each direction of the field. An element's sites are numbered in the structure's order.", "The remaining notes are on the crystal's structure and ground state.", "The gap in r²SCAN is typically 20 to 30% too narrow, by our tests."], "caution": "Some of these results are doubtful; see the notes after them.", "structure": {"cell": {"a": 6.306, "b": 8.529, "c": 6.874, "beta": 113.87}, "sites": [["Mg", "4e", 0, 0.3217, 0.25], ["Ge", "4a", 0, 0, 0], ["Ge", "4e", 0, 0.6817, 0.25], ["O", "4e", 0, 0.0837, 0.25], ["O", "8f", 0.1262, 0.2007, 0.6181], ["O", "8f", 0.1867, 0.4492, 0.9331]], "relaxed_in": "r²SCAN", "starting_structure": "a guess, made by putting other elements into another crystal's structure, and relaxing or resizing it with learned potentials"}, "values": {"electronic_permittivity": 3.35, "refractive_index": 1.83, "principal_refractive_indices": [1.807, 1.841, 1.843], "birefringence": 0.036, "reflectance_below_the_gap": 0.086, "electronic_polarisability_Å3_per_formula_unit": 8.86, "electronic_permittivity_tensor": [[3.26, 0, 0], [0, 3.4, 0], [0, 0, 3.39]], "born_charges_e": [{"site": "Mg", "mean": 2.34, "tensor": [[2.4, 0, 0.1], [0, 2.42, 0], [0.05, 0, 2.19]]}, {"site": "Ge1", "mean": 4.2, "tensor": [[4.1, 0.22, -0.33], [0.36, 4.14, -0.2], [0.4, 0.04, 4.36]]}, {"site": "Ge2", "mean": 3.27, "tensor": [[3.17, 0, 0.43], [0, 3.49, 0], [-0.2, 0, 3.15]]}, {"site": "O1", "mean": -2.02, "tensor": [[-1.69, 0, 0.56], [0, -1.81, 0], [0.47, 0, -2.57]]}, {"site": "O2", "mean": -1.95, "tensor": [[-1.76, 0.18, 0.11], [0.17, -2.28, -0.5], [0.1, -0.46, -1.82]]}, {"site": "O3", "mean": -1.94, "tensor": [[-2.23, -0.41, -0.49], [-0.42, -1.84, -0.22], [-0.46, -0.27, -1.74]]}]}, "ground_state": {"method": "r²SCAN", "program": "dft", "energy_above_hull_meV_per_atom": 90, "magnetic_order": "none"}, "notes_on_the_results": {"notes": ["The structure's stability wasn't tested in HSE06. In r²SCAN a vibration at Γ is imaginary, at 156i cm⁻¹.", "The remaining notes are on the crystal's structure and ground state.", "Another structure of this formula, one built by analogy in space group P-1, lies 56 meV per atom below the crystal."]}, "run_times": {"this_property": ["HSE06 single point (16 atoms, 18 k-points): 13 s on 16 vCPUs (AMD EPYC).", "HSE06 DFPT permittivity and Born charges with their ground state (16 atoms, 18 k-points, 144-point k-mesh for the field's response in a reduced basis, 18-point k-mesh for the exact exchange in that response): 21 min on 16 vCPUs (AMD EPYC).", "Together these used 5.7 vCPU-hours."]}}